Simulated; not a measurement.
{"formula": "V2MnNi9", "space_group": "P4/mmm", "property": "magnetic moments under pressure", "method": {"name": "r²SCAN, from cells of slightly less and more volume with the shape and atoms relaxed, at 0 K", "program": "dft", "known_error": "In our tests of r²SCAN on three strongly magnetic metals, the net moment's fall with pressure was within 12% of the measured one in two of them, but three times too small in YFe₂, and in 29 crystals whose d ln m/d ln V was 1 or more, another meta-GGA found no magnetic order in half, and typically differed by a factor of two in the rest."}, "notes": ["The remaining notes are on the crystal's structure and ground state.", "r²SCAN can give a metal moments that are too large, or that the real one lacks, and can choose the wrong order."], "caution": "The crystal's structure or ground state is in some doubt; see the notes after the results.", "structure": {"cell": {"a": 3.527, "c": 10.597}, "sites": [["V", "2g", 0, 0, 0.3293], ["Mn", "1a", 0, 0, 0], ["Ni", "1c", 0.5, 0.5, 0], ["Ni", "2e", 0, 0.5, 0.5], ["Ni", "2h", 0.5, 0.5, 0.3376], ["Ni", "4i", 0, 0.5, 0.1734]], "relaxed_in": "r²SCAN", "starting_structure": "a calculated one from the Alexandria database"}, "values": {"log_moment_slope_with_log_volume": 0.45, "hydrostatic_bulk_modulus_GPa": 218}, "ground_state": {"method": "r²SCAN", "program": "dft", "energy_above_hull_meV_per_atom": 21, "magnetic_order": "ferromagnetic", "kind_of_order_is_decided_in_this_method": false}, "notes_on_the_results": {"notes": ["With 2% less and more volume (steps of 0.02 in ln V), and the shape and atoms relaxed, in the same magnetic order, the pressure changes by +4.57 and −4.16 GPa, which is a bulk modulus of 218 GPa. Each 1% of volume changes a by 0.33% and c by 0.33%.", "The integral of the spin density's size, which is 0.52 μB per atom, changes by −0.87% when squeezed and by +0.93% when stretched, so d ln m/d ln V is 0.45. The net moment changes by −0.007 and +0.007 μB per formula unit.", "The remaining notes are on the crystal's structure and ground state.", "The magnetic order is undecided, since the lowest states are too close to rank with confidence."]}, "run_times": {"this_property": ["r²SCAN relaxation in a fixed cell, 5 runs (12 atoms, 726 k-points, spin-polarised): from 30 s (1 step) to 64 s (4 steps) on 16 vCPUs (Intel Xeon), summing to 4.1 min."]}}